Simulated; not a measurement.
{"material": "amorphous Sr₀.₈Hf₀.₂O₁.₂ on InGaP₂", "family": "amorphous insulators on silicon, germanium and other cubic channels", "design": {"channel": "InGaP2", "host": "Sr", "guest": "Hf", "share": 0.2, "nitrogen": 0}, "what": "one periodic stack of amorphous Sr₀.₈Hf₀.₂O₁.₂ and InGaP₂(001), with two interfaces", "formula": "Ga24Hf12In24Sr48O84P40", "method": "A stack is periodic, with two abrupt interfaces on InGaP₂(001), and has no native oxide, interlayer, hydrogen or fixed charge. Both of the channel's faces end in Ga and In. The insulator has just enough extra anions to take the electrons of the faces' cut bonds. The channel is an unstrained, ordered cell of eight atoms, and not a random alloy. The insulator was melted and quenched between the faces by the learned potential PET-MAD, with every mass set to 25 u, under restraints that keep the channel whole, its back bonds free of anions, the anions apart and the film unpolarised. Then r²SCAN relaxed it for up to about eight steps at one k-point, with the channel's inner planes held, and lined up the two sides by the potentials at their atoms. The insulator's edges are medians over 6 cells of the glass alone, which PET-MAD quenched and r²SCAN relaxed. They are from PBE0 with 1/ε∞ of exact exchange, in one snapshot of PET-MAD's zero-point and 300 K vibrations. The channel's edges are HSE06's at r²SCAN's lattice, with the valence edge raised as spin–orbit coupling raises r²SCAN's. The code is our DFT code, but for the channel's lattice and spin–orbit shift and the glass's ε∞, which are VASP's.", "check_against_measurements": {"summary": "This method failed its check, against internal photoemission from one group on 12 channels and photoemission from seven groups on silicon. Between channels, a change in the insulator's conduction edge over the channel's valence edge was 0.68 eV off (root mean square), where 0.5 was allowed and predicting no change gives 0.70. A change of insulator was 0.69 eV off for electrons, against 0.64, and 0.87 for holes, against 0.92. Without silica, both were about twice as far off as predicting no change. Against internal photoemission, the conduction edges of insulators other than silica lay 0.5 eV too low on silicon, on average, and 0.5 eV too high on germanium. Barriers for holes were 0.7 eV too high on average, and Al₂O₃'s and HfO₂'s on silicon 0.9 to 2.3 eV too high. Nine of the alloy channels weren't compared, SiGe among them. The channel's gap, which the barrier for electrons subtracts, is unchecked, as are the density, the permittivity and the bonds.", "properties": {}}, "caveats": ["The potential feels no long-range field, and it sets where the ions near the interface end up, and so the interface's dipole. Melting eight pairs again in r²SCAN moved their mean barriers by up to 0.7 eV, and the standard errors leave that out.", "A stack has a gap if r²SCAN gives it over 0.3 eV at its one k-point. The others are averaged in, and the mean is unsound if they are the majority.", "By our own rule, a cell is partly crystallised if its cations' strongest Bragg peak is over half a perfect crystal's. Glassy ones have 0.15 to 0.4 of it, and some lie between.", "The hybrid's gaps of these glasses can miss those of real films by about 2 eV either way. Silica's is 9.9 eV against a measured 8.9 (Afanas'ev and Stesmans, 2000)."], "this_stack": {"electron_barrier_ev": 1.663, "hole_barrier_ev": 1.409, "r2scan_gap_at_one_k_point_ev": 1.911}, "mean_of_all_stacks": {"electron_barrier_ev": 1.341, "hole_barrier_ev": 1.735, "percent_with_a_gap": 100.0}, "partly_crystallised": false, "strongest_bragg_peak_of_the_cations": 0.202, "mean_atom_of_the_channel_faces": {"bonds_to_insulator_anions": 2.125, "bonds_to_insulator_cations": 0.062, "bonds_along_the_face": 0.0, "share_with_under_four_bonds": 0.062}, "largest_force_left_ev_angstrom": 0.052, "quench_ps": 14.1, "structure_from_learned_potential": {"lattice_angstrom": [[11.355, 0.0, 0.0], [0.0, 11.355, 0.0], [0.0, 0.0, 36.731]], "sites_fractional": [["Ga", 0.9993, 0.0082, 0.38], ["In", 0.2326, 0.2211, 0.3913], ["Ga", 0.0284, 0.5434, 0.3953], ["In", 0.2635, 0.7381, 0.3922], ["Ga", 0.5295, 0.0349, 0.3663], ["In", 0.7464, 0.2429, 0.3871], ["Ga", 0.5242, 0.5262, 0.385], ["In", 0.7572, 0.7834, 0.3894], ["P", 0.1177, 0.38, 0.3544], ["P", 0.3736, 0.1357, 0.3443], ["P", 0.1263, 0.8708, 0.351], ["P", 0.391, 0.6296, 0.3471], ["P", 0.6183, 0.3788, 0.3503], ["P", 0.8858, 0.1381, 0.3448], ["P", 0.6194, 0.8741, 0.3431], ["P", 0.8944, 0.6419, 0.353], ["Ga", 0.0075, 0.2619, 0.3098], ["In", 0.2464, 0.9952, 0.3082], ["Ga", 0.0054, 0.7531, 0.3107], ["In", 0.2496, 0.4979, 0.3112], ["Ga", 0.5025, 0.2582, 0.3083], ["In", 0.7573, 0.0063, 0.3068], ["Ga", 0.4987, 0.7497, 0.3069], ["In", 0.7605, 0.5098, 0.3121], ["P", 0.1144, 0.125, 0.2705], ["P", 0.3856, 0.375, 0.2705], ["P", 0.1144, 0.625, 0.2705], ["P", 0.3856, 0.875, 0.2705], ["P", 0.6144, 0.125, 0.2705], ["P", 0.8856, 0.375, 0.2705], ["P", 0.6144, 0.625, 0.2705], ["P", 0.8856, 0.875, 0.2705], ["Ga", 0.0, 0.0, 0.2318], ["In", 0.25, 0.25, 0.2318], ["Ga", 0.0, 0.5, 0.2318], ["In", 0.25, 0.75, 0.2318], ["Ga", 0.5, 0.0, 0.2318], ["In", 0.75, 0.25, 0.2318], ["Ga", 0.5, 0.5, 0.2318], ["In", 0.75, 0.75, 0.2318], ["P", 0.1144, 0.375, 0.1932], ["P", 0.3856, 0.125, 0.1932], ["P", 0.1144, 0.875, 0.1932], ["P", 0.3856, 0.625, 0.1932], ["P", 0.6144, 0.375, 0.1932], ["P", 0.8856, 0.125, 0.1932], ["P", 0.6144, 0.875, 0.1932], ["P", 0.8856, 0.625, 0.1932], ["Ga", 0.0, 0.25, 0.1546], ["In", 0.25, 0.0, 0.1546], ["Ga", 0.0, 0.75, 0.1546], ["In", 0.25, 0.5, 0.1546], ["Ga", 0.5, 0.25, 0.1546], ["In", 0.75, 0.0, 0.1546], ["Ga", 0.5, 0.75, 0.1546], ["In", 0.75, 0.5, 0.1546], ["P", 0.1144, 0.125, 0.1159], ["P", 0.3856, 0.375, 0.1159], ["P", 0.1144, 0.625, 0.1159], ["P", 0.3856, 0.875, 0.1159], ["P", 0.6144, 0.125, 0.1159], ["P", 0.8856, 0.375, 0.1159], ["P", 0.6144, 0.625, 0.1159], ["P", 0.8856, 0.875, 0.1159], ["Ga", 0.0016, 0.9994, 0.0798], ["In", 0.2517, 0.2497, 0.0766], ["Ga", 0.9973, 0.4994, 0.0766], ["In", 0.254, 0.7475, 0.077], ["Ga", 0.5029, 0.9959, 0.0756], ["In", 0.7541, 0.246, 0.0764], ["Ga", 0.4989, 0.4995, 0.078], ["In", 0.755, 0.743, 0.0754], ["P", 0.1218, 0.3858, 0.0398], ["P", 0.3875, 0.121, 0.035], ["P", 0.1174, 0.8804, 0.0418], ["P", 0.3802, 0.6134, 0.0384], ["P", 0.6158, 0.3779, 0.04], ["P", 0.8942, 0.1172, 0.0395], ["P", 0.6194, 0.8672, 0.0338], ["P", 0.881, 0.6126, 0.0324], ["Ga", 0.0126, 0.2559, 0.0046], ["In", 0.2219, 0.0227, 0.9996], ["Ga", 0.0111, 0.7491, 0.0032], ["In", 0.2466, 0.5025, 0.992], ["Ga", 0.4939, 0.2686, 0.0011], ["In", 0.7909, 0.963, 0.0007], ["Ga", 0.5067, 0.7195, 0.0], ["In", 0.7154, 0.5038, 0.9915], ["O", 0.7303, 0.1954, 0.5697], ["Sr", 0.8515, 0.7241, 0.6447], ["Sr", 0.6367, 0.8876, 0.5192], ["Sr", 0.5472, 0.3626, 0.7025], ["O", 0.1907, 0.0622, 0.6665], ["O", 0.8368, 0.2492, 0.9033], ["O", 0.3468, 0.5892, 0.9426], ["O", 0.0775, 0.3008, 0.6891], ["Sr", 0.9487, 0.8239, 0.5541], ["Sr", 0.3636, 0.9993, 0.4629], ["O", 0.1439, 0.6324, 0.4184], ["O", 0.8454, 0.1957, 0.6545], ["O", 0.3768, 0.7831, 0.4363], ["O", 0.9389, 0.7251, 0.7943], ["Sr", 0.9999, 0.0086, 0.9396], ["Hf", 0.3901, 0.8299, 0.7841], ["O", 0.313, 0.366, 0.7192], ["O", 0.4116, 0.8665, 0.5144], ["O", 0.4552, 0.9437, 0.8901], ["Sr", 0.9867, 0.87, 0.4621], ["O", 0.527, 0.3825, 0.5918], ["O", 0.1285, 0.2624, 0.8949], ["Sr", 0.9876, 0.1384, 0.8519], ["O", 0.2103, 0.8683, 0.7685], ["Sr", 0.3172, 0.3794, 0.5783], ["Sr", 0.5337, 0.1918, 0.5461], ["Sr", 0.2198, 0.7465, 0.4965], ["O", 0.7425, 0.3879, 0.8159], ["O", 0.5795, 0.6088, 0.9701], ["Hf", 0.2691, 0.752, 0.9479], ["O", 0.0021, 0.0368, 0.5858], ["O", 0.3167, 0.1146, 0.9216], ["Hf", 0.7779, 0.2389, 0.7786], ["O", 0.4991, 0.243, 0.8267], ["Sr", 0.5, 0.5381, 0.6338], ["O", 0.4158, 0.1535, 0.6917], ["Hf", 0.2462, 0.2375, 0.6869], ["O", 0.2845, 0.0138, 0.8382], ["O", 0.7929, 0.4548, 0.524], ["O", 0.9188, 0.8525, 0.9772], ["O", 0.9816, 0.6972, 0.5026], ["Sr", 0.3208, 0.962, 0.7113], ["O", 0.1417, 0.1984, 0.8111], ["O", 0.8518, 0.9686, 0.502], ["Sr", 0.5392, 0.4525, 0.8076], ["O", 0.0896, 0.9749, 0.8833], ["Sr", 0.9904, 0.102, 0.7042], ["Sr", 0.8221, 0.5809, 0.474], ["O", 0.6192, 0.8245, 0.6582], ["Sr", 0.7309, 0.0278, 0.4488], ["O", 0.8875, 0.32, 0.9779], ["Sr", 0.4769, 0.7456, 0.8685], ["O", 0.8831, 0.9237, 0.4058], ["O", 0.2942, 0.5329, 0.6243], ["O", 0.6597, 0.4026, 0.9425], ["O", 0.9771, 0.4098, 0.6029], ["Hf", 0.4823, 0.4771, 0.9299], ["Sr", 0.4253, 0.216, 0.7622], ["Hf", 0.5367, 0.6975, 0.4446], ["O", 0.469, 0.3609, 0.5079], ["O", 0.5262, 0.5191, 0.746], ["O", 0.3261, 0.699, 0.8163], ["O", 0.396, 0.0117, 0.7742], ["Sr", 0.8213, 0.2427, 0.5156], ["Sr", 0.8729, 0.4022, 0.6975], ["O", 0.538, 0.9799, 0.5758], ["Sr", 0.3059, 0.436, 0.4765], ["Sr", 0.0994, 0.7917, 0.8294], ["Hf", 0.7593, 0.2393, 0.951], ["Sr", 0.9907, 0.4179, 0.9107], ["Hf", 0.1866, 0.0395, 0.7898], ["O", 0.6414, 0.6293, 0.4031], ["O", 0.1223, 0.1662, 0.976], ["O", 0.3176, 0.2435, 0.4397], ["Hf", 0.3535, 0.9407, 0.5593], ["O", 0.5637, 0.0878, 0.487], ["O", 0.0885, 0.113, 0.4073], ["O", 0.7878, 0.0627, 0.953], ["O", 0.4205, 0.7671, 0.7357], ["O", 0.3721, 0.8764, 0.6118], ["O", 0.2375, 0.5447, 0.5317], ["Hf", 0.5707, 0.8297, 0.6065], ["O", 0.0375, 0.711, 0.6084], ["O", 0.1928, 0.8692, 0.5565], ["O", 0.4621, 0.5237, 0.4322], ["O", 0.3195, 0.1123, 0.5592], ["O", 0.3047, 0.4228, 0.8033], ["O", 0.1687, 0.9482, 0.4805], ["Hf", 0.266, 0.9707, 0.8917], ["Sr", 0.5333, 0.2707, 0.4521], ["Sr", 0.1311, 0.3321, 0.7639], ["O", 0.5169, 0.536, 0.881], ["O", 0.2085, 0.9243, 0.9509], ["O", 0.149, 0.4152, 0.9531], ["Sr", 0.0417, 0.2225, 0.6222], ["O", 0.5897, 0.1899, 0.9687], ["O", 0.9538, 0.5996, 0.6909], ["Sr", 0.3017, 0.2545, 0.8489], ["O", 0.266, 0.7802, 0.8943], ["Sr", 0.9073, 0.5241, 0.8098], ["O", 0.9475, 0.4734, 0.4311], ["O", 0.8281, 0.0947, 0.7477], ["Sr", 0.8038, 0.0445, 0.6057], ["O", 0.4175, 0.8156, 0.9701], ["O", 0.7383, 0.833, 0.5862], ["O", 0.606, 0.119, 0.3999], ["O", 0.0277, 0.9834, 0.8034], ["O", 0.656, 0.8302, 0.4373], ["O", 0.5427, 0.8369, 0.8125], ["Sr", 0.6712, 0.2853, 0.8644], ["O", 0.7659, 0.1307, 0.8233], ["O", 0.3616, 0.3683, 0.904], ["Sr", 0.5862, 0.5131, 0.5383], ["Sr", 0.2681, 0.6825, 0.5841], ["Sr", 0.1079, 0.0837, 0.5294], ["O", 0.0323, 0.2792, 0.5087], ["Sr", 0.0112, 0.4833, 0.5413], ["O", 0.914, 0.3463, 0.7621], ["Sr", 0.7322, 0.9845, 0.6983], ["O", 0.5202, 0.6782, 0.5863], ["O", 0.7637, 0.8258, 0.7357], ["O", 0.7823, 0.2426, 0.4421], ["Sr", 0.5225, 0.0351, 0.8331], ["Sr", 0.1058, 0.9103, 0.6269], ["O", 0.9253, 0.912, 0.6713], ["O", 0.1962, 0.1313, 0.7402], ["Sr", 0.3297, 0.5588, 0.7524], ["O", 0.0491, 0.5341, 0.8577], ["Hf", 0.2417, 0.2755, 0.9349], ["Sr", 0.9654, 0.7648, 0.7309], ["Sr", 0.9986, 0.2774, 0.4446], ["Sr", 0.7569, 0.3552, 0.6105], ["Sr", 0.6148, 0.692, 0.7189], ["Sr", 0.0937, 0.5248, 0.6448], ["O", 0.6072, 0.6658, 0.4914], ["O", 0.1368, 0.6783, 0.9775], ["O", 0.2637, 0.2697, 0.6337], ["O", 0.6819, 0.4804, 0.6671], ["Sr", 0.2565, 0.5394, 0.859], ["O", 0.6327, 0.2638, 0.7508], ["Sr", 0.4986, 0.0098, 0.9491], ["Sr", 0.3913, 0.1013, 0.6283], ["Sr", 0.8167, 0.9228, 0.792], ["O", 0.3878, 0.3604, 0.9749]]}, "structure_after_r2scan": {"lattice_angstrom": [[11.355, 0.0, 0.0], [0.0, 11.355, 0.0], [0.0, 0.0, 36.731]], "sites_fractional": [["Ga", 0.9965, 0.0047, 0.3808], ["In", 0.2295, 0.2179, 0.391], ["Ga", 0.0235, 0.5359, 0.3945], ["In", 0.2586, 0.7317, 0.3928], ["Ga", 0.5289, 0.0323, 0.3673], ["In", 0.7472, 0.2411, 0.3884], ["Ga", 0.5235, 0.5241, 0.3847], ["In", 0.7531, 0.7819, 0.3897], ["P", 0.1159, 0.3773, 0.3538], ["P", 0.3739, 0.1347, 0.3444], ["P", 0.1244, 0.8679, 0.3514], ["P", 0.39, 0.6294, 0.347], ["P", 0.6183, 0.3758, 0.3504], ["P", 0.8855, 0.1366, 0.3452], ["P", 0.6176, 0.8722, 0.3429], ["P", 0.8922, 0.6414, 0.3531], ["Ga", 0.0065, 0.2602, 0.3098], ["In", 0.2452, 0.9937, 0.3088], ["Ga", 0.0042, 0.7518, 0.3107], ["In", 0.2488, 0.497, 0.3114], ["Ga", 0.5027, 0.2573, 0.3085], ["In", 0.756, 0.0057, 0.3073], ["Ga", 0.4973, 0.7488, 0.3068], ["In", 0.7593, 0.5086, 0.3126], ["P", 0.1144, 0.125, 0.2705], ["P", 0.3856, 0.375, 0.2705], ["P", 0.1144, 0.625, 0.2705], ["P", 0.3856, 0.875, 0.2705], ["P", 0.6144, 0.125, 0.2705], ["P", 0.8856, 0.375, 0.2705], ["P", 0.6144, 0.625, 0.2705], ["P", 0.8856, 0.875, 0.2705], ["Ga", 0.0, 0.0, 0.2318], ["In", 0.25, 0.25, 0.2318], ["Ga", 0.0, 0.5, 0.2318], ["In", 0.25, 0.75, 0.2318], ["Ga", 0.5, 0.0, 0.2318], ["In", 0.75, 0.25, 0.2318], ["Ga", 0.5, 0.5, 0.2318], ["In", 0.75, 0.75, 0.2318], ["P", 0.1144, 0.375, 0.1932], ["P", 0.3856, 0.125, 0.1932], ["P", 0.1144, 0.875, 0.1932], ["P", 0.3856, 0.625, 0.1932], ["P", 0.6144, 0.375, 0.1932], ["P", 0.8856, 0.125, 0.1932], ["P", 0.6144, 0.875, 0.1932], ["P", 0.8856, 0.625, 0.1932], ["Ga", 0.0, 0.25, 0.1546], ["In", 0.25, 0.0, 0.1546], ["Ga", 0.0, 0.75, 0.1546], ["In", 0.25, 0.5, 0.1546], ["Ga", 0.5, 0.25, 0.1546], ["In", 0.75, 0.0, 0.1546], ["Ga", 0.5, 0.75, 0.1546], ["In", 0.75, 0.5, 0.1546], ["P", 0.1144, 0.125, 0.1159], ["P", 0.3856, 0.375, 0.1159], ["P", 0.1144, 0.625, 0.1159], ["P", 0.3856, 0.875, 0.1159], ["P", 0.6144, 0.125, 0.1159], ["P", 0.8856, 0.375, 0.1159], ["P", 0.6144, 0.625, 0.1159], ["P", 0.8856, 0.875, 0.1159], ["Ga", 0.0013, 0.9992, 0.0797], ["In", 0.2508, 0.2497, 0.0765], ["Ga", 0.9961, 0.4998, 0.0766], ["In", 0.254, 0.7472, 0.077], ["Ga", 0.5021, 0.9956, 0.0754], ["In", 0.7528, 0.2468, 0.0764], ["Ga", 0.4981, 0.4997, 0.0779], ["In", 0.7539, 0.7433, 0.0751], ["P", 0.1188, 0.3843, 0.0402], ["P", 0.3836, 0.119, 0.0355], ["P", 0.1152, 0.8788, 0.0421], ["P", 0.3765, 0.6102, 0.0385], ["P", 0.6116, 0.3751, 0.04], ["P", 0.8922, 0.1169, 0.04], ["P", 0.615, 0.8653, 0.0343], ["P", 0.8773, 0.6096, 0.0327], ["Ga", 0.0088, 0.2554, 0.0046], ["In", 0.219, 0.0207, 0.9995], ["Ga", 0.0064, 0.7483, 0.0039], ["In", 0.2404, 0.4997, 0.9916], ["Ga", 0.4881, 0.2654, 0.0008], ["In", 0.7866, 0.9618, 0.0015], ["Ga", 0.5007, 0.7181, 1.0], ["In", 0.7085, 0.5014, 0.9917], ["O", 0.7216, 0.1957, 0.5674], ["Sr", 0.8457, 0.7132, 0.6461], ["Sr", 0.6283, 0.8764, 0.5197], ["Sr", 0.5331, 0.3564, 0.7028], ["O", 0.1786, 0.0584, 0.6657], ["O", 0.8254, 0.2446, 0.9036], ["O", 0.3411, 0.5866, 0.944], ["O", 0.0627, 0.2934, 0.6889], ["Sr", 0.9383, 0.8158, 0.5546], ["Sr", 0.3532, 0.9937, 0.4637], ["O", 0.1401, 0.6224, 0.4177], ["O", 0.8318, 0.1794, 0.6531], ["O", 0.3698, 0.7776, 0.4371], ["O", 0.9238, 0.7177, 0.7956], ["Sr", 0.9948, 0.0091, 0.9406], ["Hf", 0.368, 0.8219, 0.7835], ["O", 0.296, 0.3592, 0.7199], ["O", 0.4028, 0.8633, 0.5154], ["O", 0.4448, 0.9367, 0.8895], ["Sr", 0.9778, 0.8618, 0.4627], ["O", 0.5176, 0.3747, 0.5918], ["O", 0.1187, 0.2564, 0.8959], ["Sr", 0.9757, 0.1315, 0.8517], ["O", 0.1895, 0.8603, 0.7674], ["Sr", 0.3079, 0.3749, 0.5787], ["Sr", 0.5243, 0.1871, 0.5452], ["Sr", 0.2122, 0.7418, 0.4985], ["O", 0.7288, 0.376, 0.8168], ["O", 0.5748, 0.6081, 0.9704], ["Hf", 0.2618, 0.7487, 0.9485], ["O", 0.9892, 0.0277, 0.5858], ["O", 0.3072, 0.1094, 0.9219], ["Hf", 0.7627, 0.2304, 0.7787], ["O", 0.4847, 0.2318, 0.8268], ["Sr", 0.4941, 0.5314, 0.6338], ["O", 0.4022, 0.1491, 0.6922], ["Hf", 0.2318, 0.2314, 0.6867], ["O", 0.2699, 0.0007, 0.838], ["O", 0.7872, 0.4567, 0.5237], ["O", 0.9128, 0.8504, 0.978], ["O", 0.9796, 0.6893, 0.503], ["Sr", 0.305, 0.9554, 0.7103], ["O", 0.1311, 0.1901, 0.8112], ["O", 0.8383, 0.9497, 0.5031], ["Sr", 0.5269, 0.4403, 0.8069], ["O", 0.079, 0.9696, 0.8843], ["Sr", 0.9785, 0.0933, 0.7041], ["Sr", 0.8185, 0.5782, 0.4732], ["O", 0.6119, 0.8118, 0.6586], ["Sr", 0.7239, 0.0236, 0.4501], ["O", 0.8821, 0.316, 0.9777], ["Sr", 0.4605, 0.7372, 0.8669], ["O", 0.879, 0.9215, 0.4062], ["O", 0.2878, 0.5259, 0.6253], ["O", 0.6506, 0.3993, 0.9436], ["O", 0.965, 0.402, 0.6037], ["Hf", 0.4742, 0.4729, 0.9301], ["Sr", 0.4068, 0.209, 0.7622], ["Hf", 0.5313, 0.6932, 0.4442], ["O", 0.4642, 0.3573, 0.5069], ["O", 0.512, 0.5132, 0.7459], ["O", 0.3048, 0.6921, 0.8162], ["O", 0.3761, 0.0035, 0.7738], ["Sr", 0.8138, 0.2492, 0.5143], ["Sr", 0.8616, 0.3948, 0.6981], ["O", 0.5324, 0.976, 0.577], ["Sr", 0.3002, 0.4356, 0.4767], ["Sr", 0.0836, 0.786, 0.8305], ["Hf", 0.7514, 0.2362, 0.9514], ["Sr", 0.98, 0.4119, 0.9114], ["Hf", 0.1716, 0.0315, 0.7893], ["O", 0.64, 0.6259, 0.4031], ["O", 0.1191, 0.1647, 0.9768], ["O", 0.3068, 0.2445, 0.4403], ["Hf", 0.3473, 0.9359, 0.5607], ["O", 0.5524, 0.0833, 0.4858], ["O", 0.0878, 0.1086, 0.4076], ["O", 0.7819, 0.0604, 0.9538], ["O", 0.4001, 0.7596, 0.7352], ["O", 0.3668, 0.8709, 0.6132], ["O", 0.2306, 0.5396, 0.5331], ["Hf", 0.5621, 0.822, 0.6073], ["O", 0.0302, 0.7013, 0.6091], ["O", 0.1863, 0.8654, 0.558], ["O", 0.4595, 0.5202, 0.4316], ["O", 0.3107, 0.1063, 0.5599], ["O", 0.293, 0.4136, 0.8038], ["O", 0.1572, 0.9425, 0.4813], ["Hf", 0.256, 0.9639, 0.8918], ["Sr", 0.5234, 0.2658, 0.451], ["Sr", 0.1151, 0.3239, 0.7639], ["O", 0.5086, 0.5319, 0.8817], ["O", 0.2015, 0.9205, 0.9516], ["O", 0.1401, 0.4107, 0.9536], ["Sr", 0.0287, 0.2129, 0.6222], ["O", 0.5823, 0.1851, 0.9685], ["O", 0.9481, 0.5891, 0.6921], ["Sr", 0.2899, 0.2469, 0.8494], ["O", 0.2542, 0.7751, 0.895], ["Sr", 0.89, 0.5169, 0.8111], ["O", 0.941, 0.4663, 0.4301], ["O", 0.8129, 0.0894, 0.747], ["Sr", 0.7871, 0.039, 0.6016], ["O", 0.4098, 0.8146, 0.9708], ["O", 0.729, 0.824, 0.5864], ["O", 0.6059, 0.1182, 0.4001], ["O", 0.0125, 0.9778, 0.8041], ["O", 0.6497, 0.8264, 0.437], ["O", 0.523, 0.825, 0.8105], ["Sr", 0.6575, 0.2701, 0.8643], ["O", 0.7501, 0.1196, 0.8231], ["O", 0.3524, 0.3651, 0.9041], ["Sr", 0.5786, 0.5092, 0.5383], ["Sr", 0.2557, 0.6776, 0.5862], ["Sr", 0.1009, 0.077, 0.5306], ["O", 0.026, 0.2753, 0.5099], ["Sr", 0.0037, 0.4808, 0.5426], ["O", 0.8988, 0.3381, 0.7629], ["Sr", 0.727, 0.9743, 0.6962], ["O", 0.5115, 0.6721, 0.5864], ["O", 0.7548, 0.818, 0.7353], ["O", 0.7834, 0.2367, 0.4432], ["Sr", 0.5099, 0.0241, 0.8311], ["Sr", 0.0933, 0.9038, 0.6276], ["O", 0.9234, 0.898, 0.6737], ["O", 0.1804, 0.1236, 0.7399], ["Sr", 0.3147, 0.5503, 0.7523], ["O", 0.0346, 0.5264, 0.8583], ["Hf", 0.2334, 0.2711, 0.9352], ["Sr", 0.9582, 0.7565, 0.7319], ["Sr", 0.0014, 0.2724, 0.4453], ["Sr", 0.7466, 0.3468, 0.6114], ["Sr", 0.5987, 0.6904, 0.7206], ["Sr", 0.0869, 0.5114, 0.6463], ["O", 0.598, 0.6621, 0.4912], ["O", 0.1314, 0.6759, 0.9786], ["O", 0.2512, 0.2662, 0.6339], ["O", 0.673, 0.4664, 0.6672], ["Sr", 0.2416, 0.531, 0.8585], ["O", 0.6154, 0.2609, 0.7527], ["Sr", 0.491, 0.0053, 0.9481], ["Sr", 0.3828, 0.1002, 0.6287], ["Sr", 0.8053, 0.9159, 0.7913], ["O", 0.3809, 0.3566, 0.9751]]}, "definitions": "The barrier for holes is the channel's valence edge less the insulator's, and that for electrons is the insulator's conduction edge less the channel's. By our own rule, the glass's valence edge passes over one filled level for every 20 anions, which in oxides usually puts it 0.2 to 0.7 eV under the highest, and with nitrogen can put it further. Its conduction edge passes over up to as many empty levels that are spread over fewer than ten atoms.", "run_times": ["r²SCAN and HSE06 on the channel's crystal in our DFT code (8 atoms): 85 s on 16 vCPUs (Intel Xeon).", "melt, quench and vibrations of the glass with PET-MAD, 6 runs (99 atoms): 2,639 to 2,759 s each on 4 vCPUs (AMD EPYC).", "r²SCAN relaxation of the glass in our DFT code, 6 runs (99 atoms): 403 to 711 s each on 16 vCPUs (AMD EPYC).", "levels of the glass in our DFT code, once with HSE06 and twice with dielectric-dependent PBE0, 6 runs (99 atoms): 349 to 619 s each on 16 vCPUs (AMD EPYC).", "melt and quench of the insulator on the channel with PET-MAD, 10 runs (232 atoms): 530 to 2,420 s each on 16 vCPUs (AMD EPYC, Intel Xeon).", "r²SCAN relaxation of the stack in our DFT code, 10 runs (232 atoms): 257 to 887 s each on 16 vCPUs (AMD EPYC, Intel Xeon)."]}